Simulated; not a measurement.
{"formula": "RbBeInCl4", "space_group": "P2_1/m", "property": "Bader charges", "method": {"name": "r²SCAN+rVV10, with Bader's analysis of the density", "program": "our DFT code", "known_error": "In our tests on over 100 crystals, our DFT code's and VASP's mean charges of an element differed by 0.01 e in the median, and by about 0.3 e at most, in perchlorates, where our DFT code's match a calculation with all the electrons."}, "notes": ["A Bader charge is not an oxidation state: in a salt it's usually smaller, and in an alloy it also counts how the atoms share the space.", "Our own script averages the atoms' charges, and gives any maximum of the density on a bond between two like atoms of a non-metal or metalloid to those atoms.", "The remaining notes are on the crystal's structure and ground state.", "The gap of a halide in r²SCAN+rVV10 is typically 25 to 35% too narrow, by our tests."], "structure": {"cell": {"a": 6.557, "b": 6.725, "c": 8.986, "beta": 108.33}, "sites": [["Rb", "2e", 0.2124, 0.25, 0.0271], ["Be", "2e", 0.8295, 0.25, 0.2344], ["In", "2e", 0.3042, 0.25, 0.5766], ["Cl", "2e", 0.6076, 0.25, 0.3466], ["Cl", "2e", 0.6927, 0.25, -0.0033], ["Cl", "4f", -0.0256, 0.5091, 0.7027]], "relaxed_in": "r²SCAN+rVV10", "starting_structure": "a calculated one from the Alexandria database"}, "values": {"mean_charges_e": {"Rb": 0.86, "Be": 1.72, "In": 0.82, "Cl": -0.85}, "mean_basin_volumes_Å3": {"Rb": 26.3, "Be": 1.8, "In": 32.1, "Cl": 32.0}}, "ground_state": {"method": "r²SCAN+rVV10", "program": "our DFT code", "energy_above_hull_meV_per_atom": 8, "magnetic_order": "none"}, "run_times": {"this_property": ["Our DFT code, r²SCAN+rVV10 single point with Bader charges (14 atoms, 96 k-points): 12 s on 16 vCPUs (AMD EPYC)."]}}